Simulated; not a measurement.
{"formula": "MoO3", "space_group": "P4/nmm", "property": "refractive index and optical absorption", "method": {"name": "r²SCAN by independent particles, moved to HSE06's gap, without excitons, local fields, phonons or spin–orbit coupling", "program": "dft"}, "notes": ["Optical spectrum by independent particles, in the DFT code with r²SCAN, without excitons, local fields, phonons or spin–orbit coupling. Every transition is moved up by 0.70 eV, which makes the least direct gap 0.82 eV, as in HSE06. That is also its band gap."], "caution": "Some of these results are doubtful; see the notes after them.", "values": {"refractive_index_at_589_nm": null, "onset_of_direct_absorption_at_1_per_μm_eV": null}, "structure": {"origin_choice": 2, "cell": {"a": 5.25, "c": 4.126}, "sites": [["Mo", "2c", 0.25, 0.25, 0.0866], ["O", "2c", 0.25, 0.25, 0.4979], ["O", "4d", 0, 0, 0]], "relaxed_in": "r²SCAN", "starting_structure": "a calculated one from the Alexandria database"}, "ground_state": {"method": "r²SCAN", "program": "dft", "energy_above_hull_meV_per_atom": 29, "magnetic_order": "none"}, "notes_on_the_results": {"notes": ["The unshifted direct gap is under 0.15 eV. The dipoles grow as one over that gap, and a shift doesn't shrink them, so the absorption near the edge can be far too high. So none of the figures in these notes is given as a value.", "The transition across r²SCAN's least direct gap, at Z, is forbidden or nearly so: its Kane energy 2|p|²/m is under 0.01 eV. The first one at that point whose mean Kane energy is 1 eV or more lies 1.31 eV higher.", "Averaged over polarisations, absorption reaches 1 per μm (10⁴ cm⁻¹) at 1.72 eV, which is 0.90 eV above the band gap of 0.82 eV, and 10 per μm at 2.07 eV. At 589 nm (2.10 eV) it is 12 per μm. Direct absorption that is under 1 per μm, but can still matter in a thick piece, begins at the least direct gap of 0.82 eV.", "Some polarisation reaches 1 per μm at 1.64 eV, and at 3.79 eV all of them do, a spread of 2.15 eV. By axis, it is first reached at 1.64 eV across c and 3.79 eV along c.", "Up to 8 eV, the mean ε₂ has peaks of 4.4 at 2.3 eV and 10 at 4.6 eV.", "With the ions held, the mean permittivity is 6.61 in the static limit, for a long-wave index of 2.57 and a birefringence of 0.448. At 589 nm the mean refractive index is 3.28 (3.66 across c and 2.37 along c), with a birefringence of 1.292. That photon's energy lies above the direct gap, so the index there is the real part of a complex one, and can change fast with the wavelength. The mean index doesn't rise from 656 nm to 486, where it is 3.02 and 2.67, so it has no Abbe number.", "Sunlight (AM1.5G) offers 53.3 mA/cm² above the band gap of 0.82 eV, of which a film 500 nm thick on a mirror, with no reflection at its front, absorbs 22.6. With only the radiative loss of a perfect absorber with that gap, the film's efficiency would be 10.7%.", "The shift exceeds the gap that it corrects, so the strength of the absorption near the edge is uncertain.", "The remaining notes are on the crystal's structure and ground state.", "The crystal lies 29 meV per atom above another structure of this formula, one from the Materials Project in space group P2_1/c.", "In r²SCAN, a gap as narrow as this crystal's is often half the real one, or less."], "on_the_method": {"known_error": "Our tests don't cover a spectrum that fails its checks."}}, "run_times": {"this_property": ["HSE06 single point with band energies, 4 runs (8 atoms, 175 k-points): from 14 s (bands at 5 k-points) to 24 s (bands at 9 k-points) on 16 vCPUs (AMD EPYC), summing to 73 s.", "HSE06 single point (8 atoms, 175 k-points): 20 s on 16 vCPUs (AMD EPYC).", "r²SCAN single point with independent-particle optics, 2 runs (8 atoms, 300 k-points): 9 s (1 k-point for the optics, 20 empty bands) and 2.3 min (35 empty bands) on 4 vCPUs (AMD EPYC).", "Together these used 35 vCPU-minutes."]}}